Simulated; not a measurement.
{"formula": "Mg2Ag2Zn", "space_group": "C2/m", "property": "optical response and colour of a metal", "method": {"name": "r²SCAN", "program": "dft", "known_error": "In our tests on 21 metals, its reflectance near 633 nm missed the measured one by 4 percentage points in the median, but by 19 to 28 in copper, TiN and AuAl₂, and in an earlier test by 38 in VN."}, "notes": ["The spectrum is that of independent particles, without local fields or spin–orbit coupling. The free electrons' damping isn't calculated, but taken as 0.1 eV. The transitions between bands are smeared by 0.1 eV, and their lifetimes, which would smooth peaks and dips, are left out.", "A reflectance is a flat surface's at normal incidence, and the colour is that of its mirror reflection in daylight. They and ε are means over polarisations. The film is free-standing and has that mean ε, and the sunlight is AM1.5G. The sphere is far smaller than the wavelength, and a value for a range is a mean over photon energy. The dip is the lowest clear local minimum from 390 to 750 nm, and its place is only rough.", "r²SCAN puts the filled d bands of Ag too high, so any transitions from them begin too low, in a true metal by some tenths of an eV.", "The lowest plasmon is taken as the first energy at which ε₁ rises through zero with an ε₂ under 2, or under 5 if that zero is sharp. The strongest peak of energy loss can lie far higher. Over 8 eV ε₁ often grazes zero, so the plasmon can be many eV wide, and another zero could have counted. Its energy hasn't been tested against measurement."], "values": {"unscreened_plasma_energy_of_free_electrons_eV": 7.67, "least_unscreened_plasma_energy_over_polarisations_eV": 7.11, "polarisation_of_plasmon_and_onset": "in the direction in which the crystal conducts best", "lowest_plasmon_eV": 9.79, "interband_onset_eV": null, "reflectance_percent": {"450 nm": 76, "550 nm": 68, "633 nm": 66, "650 nm": 66}, "permittivity_at_633_nm": {"ε1": -11, "ε2": 20}, "dip_in_reflectance": {"wavelength_nm": 610, "reflectance_percent": 66}, "interband_ε2": {"0.5 eV": 54, "0.75 eV": 15, "1 eV": 8.6, "1.25 eV": 10, "1.5 eV": 16, "2 eV": 20, "3 eV": 7.6, "5 eV": 1.9}, "plasmonic_quality_−ε1/ε2_at_633_nm": 0.54, "colour_CIELAB": {"L*": 86, "a*": 0, "b*": -6, "C*": 6}, "sunlight_absorbed_by_an_opaque_piece_percent": 23, "daylight_through_a_10_nm_film_percent": 19, "width_of_hyperbolic_range_eV": 0.0, "absorption_of_a_small_sphere_in_water_um2_per_um3": {"400 to 700 nm": 11, "700 to 1350 nm": 4.0}, "mean_interband_ε2_from_800_to_2500_nm": 16}, "structure": {"cell": {"a": 9.881, "b": 4.562, "c": 8.16, "beta": 106.89}, "sites": [["Mg", "4i", 0.0512, 0, 0.3514], ["Mg", "4i", 0.1627, 0, 0.0481], ["Ag", "4i", 0.3501, 0, 0.4332], ["Ag", "4i", 0.464, 0, 0.1503], ["Zn", "4i", 0.2542, 0, 0.7259]], "relaxed_in": "r²SCAN", "starting_structure": "a calculated one from the Alexandria database"}, "ground_state": {"method": "r²SCAN", "program": "dft", "energy_above_hull_meV_per_atom": 75, "magnetic_order": "none"}, "notes_on_the_results": {"notes": ["The free electrons' plasma energy is 7.67 eV (8.1 along b, 7.8 at 5° from c and 7.1 nearly perpendicular to the bc plane). The plasmon is given for light polarised in the direction in which the crystal conducts best. With the transitions between bands, the lowest plasmon lies at 9.79 eV, where that polarisation's ε₁ rises through zero and ε₂, with the free electrons' part, is 1.2.", "Up to 8 eV, the mean ε₂ of the transitions between bands has a local peak of 20 at 2.1 eV. For light polarised in the direction in which the crystal conducts best, the ε₂ of the transitions between bands is already over 1 at 0.3 eV, the lowest energy that is looked at, so no onset is given. A clear window, in which it stays under 1 just above the plasmon, is looked for only where the plasmon lies under 5 eV.", "At 633 nm, depending on the polarisation, the reflectance runs from 63 to 69%, a contrast of 6 points.", "Between 0.5 and 5 eV, a small sphere of it in water absorbs with its most prominent peak at 4.88 eV, where its cross-section for each volume is 259 μm² per μm³ and ε is −3.4 + 1.9i. The sphere's plasmon needs ε₁ near −3.5 and a small ε₂."]}, "run_times": {"this_property": ["r²SCAN single point with independent-particle optics (10 atoms, 384 k-points, 192-point k-mesh for the optics, 125 bands, k·p interpolation between the k-points): 58 s on 16 vCPUs (AMD EPYC)."]}}